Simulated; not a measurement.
{"formula": "KNaGa2H8", "space_group": "R-3m", "property": "band gap", "method": {"name": "HSE06, without phonons or spin–orbit coupling, but for the values that name the coupling", "program": "dft", "known_error": "In our tests on crystals other than halides to which it gave 4 to 6 eV, HSE06 missed 14 measured band gaps by 0.4 eV on average, nearly always too narrow, and 28 edges of absorption by as much, either way."}, "notes": ["HSE06's band edges were sought on its k-mesh, at points where the ground state's bands lie at or near their edges, and where its own levels pointed to a narrower gap. So a place that symmetry doesn't fix is usually taken from those bands, and is only rough.", "Coordinates of k are in the reciprocal axes of the conventional cell."], "structure": {"cell": {"a": 5.363, "c": 19.164}, "sites": [["K", "3a", 0, 0, 0], ["Na", "3b", 0, 0, 0.5], ["Ga", "6c", 0, 0, 0.2298], ["H", "6c", 0, 0, 0.1476], ["H", "18h", 0.1603, 0.8397, 0.2584]], "relaxed_in": "r²SCAN", "starting_structure": "a calculated one, made by putting other elements into a structure from the Materials Project or the Crystallography Open Database and relaxing it with the learned potential PET-OMat"}, "values": {"band_gap_eV": 5.57, "gap_type": "indirect", "valence_top_at": "near k = (0.25, 0.38, 1)", "conduction_bottom_at": "zone-boundary point k = (0, 0, 1.5)", "least_direct_gap_eV": 6.06, "least_direct_gap_at": "zone-boundary point k = (0, 0, 1.5)", "band_gap_with_spin_orbit_eV": 5.57}, "ground_state": {"method": "r²SCAN", "program": "dft", "energy_above_hull_meV_per_atom": 0, "band_gap_eV": 4.94, "magnetic_order": "none"}, "notes_on_the_results": {"notes": ["Spin–orbit coupling doesn't change the gap in r²SCAN on this structure, and so is taken not to change HSE06's."]}, "run_times": {"this_property": ["HSE06 single point with band energies (12 atoms, 36 k-points, bands at 2 k-points): 9 s on 16 vCPUs (Intel Xeon).", "r²SCAN+SOC single point with band energies (12 atoms, 108 k-points, with a search for the band edges over many further k-points): 6 s on 16 vCPUs (Intel Xeon).", "Together these used 4.0 vCPU-minutes.", "Of these, the runs added for a study of the band edges with spin–orbit coupling (methods run: r²SCAN+SOC) used 96 vCPU-seconds.", "A calculation may also rest on runs that weren't added for it."]}}